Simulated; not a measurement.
{"formula": "Cu2CdSiS4", "space_group": "Pmn2_1", "property": "core-level binding energy in X-ray photoemission", "of": {"line": "S 2p3/2"}, "method": {"name": "HSE06 without the valence electrons' spin–orbit coupling, with a core electron taken out of one atom in a supercell of 32 atoms, and the valence electrons relaxed (ΔSCF)", "program": "dft", "known_error": "In our tests without moments, this calculation in HSE06 missed 25 measured lines of B to Ti by 0.45 eV on average, mostly on the low side."}, "notes": ["The hole leaves the supercell charged. The DFT code adds 0.36 eV for its periodic images, with the electrons' permittivity of 6.6 to 7.0 that it gives in r²SCAN.", "Counted from the valence band's top, an energy tells as much of that top as of the atom's charge, and a spectrum that is counted from the Fermi level would lie higher.", "The sites of S are numbered as the structure lists them, and a value without a site is the mean over its atoms.", "The energies are the calculation's own, with no measured line to set their scale. In the supercell, the DFT code's search for a lower state of the electrons was off. Satellites, vibrations and surfaces are left out.", "The remaining notes are on the crystal's structure and ground state.", "r²SCAN puts Cu's and Ag's filled d levels too high, so such a compound's gap is typically 0.6 to 1.1 eV too narrow, and can close."], "values": {"binding_energy_from_the_valence_band_top_eV": 161.36, "binding_energy_from_the_valence_band_top_by_site_eV": {"S1": 161.4, "S2": 161.31, "S3": 161.35}, "counted_from": "the valence band's top"}, "structure": {"cell": {"a": 7.61, "b": 6.439, "c": 6.241}, "sites": [["Cu", "4b", 0.2485, 0.1752, 0], ["Cd", "2a", 0, 0.3469, 0.4969], ["Si", "2a", 0, 0.6809, 0.9934], ["S", "2a", 0, 0.3589, 0.9041], ["S", "2a", 0, 0.7086, 0.3359], ["S", "4b", 0.2238, 0.8405, 0.8653]], "relaxed_in": "r²SCAN", "starting_structure": "a calculated one from the Materials Project"}, "ground_state": {"method": "r²SCAN", "program": "dft", "energy_above_hull_meV_per_atom": 0, "magnetic_order": "none"}, "notes_on_the_results": {"notes": ["The same calculation in plain r²SCAN gives a mean of 164.09 eV. Part of that difference is the core's own, and alike in all of the element's crystals."]}, "run_times": {"this_property": ["HSE06 single point (16 atoms, 32 k-points): 73 s on 16 vCPUs (AMD EPYC).", "r²SCAN DFPT permittivity and Born charges with their ground state (16 atoms, 72 k-points, 640-point k-mesh for the field's response in a reduced basis): 2.9 min on 16 vCPUs (AMD EPYC).", "pydefect, image-charge correction: 1 s on 4 vCPUs (AMD EPYC).", "HSE06 ΔSCF core-level binding energy from a ground state and a spin-polarised core-hole run, 2 runs (32 atoms, 16 k-points): 14 to 37 min each on 16 vCPUs.", "HSE06 ΔSCF core-level binding energy from a ground state and a spin-polarised core-hole run (32 atoms, 16 k-points): 9.8 min on 32 vCPUs (AMD EPYC).", "r²SCAN single point (16 atoms, 32 k-points): 8 s on 4 vCPUs (AMD EPYC).", "r²SCAN ΔSCF core-level binding energy from a ground state and a spin-polarised core-hole run, 3 runs (32 atoms, 16 k-points): 32 to 67 s each on 16 vCPUs (AMD EPYC), summing to 2.2 min.", "Together these used 20 vCPU-hours."]}}